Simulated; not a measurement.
{"fragment": "N2H4", "formula": "H4N2", "covered_by": "(Cp)*, 3 in the cell, or 1.7 a nm²", "abbreviations": {"Cp": "cyclopentadienyl, C5H5"}, "face": "Mo(110)", "about": "Part of a network of reactions for the thermal atomic layer deposition of Mo on itself. The slab was cut from the crystal at rev-vdW-DF2's lattice (a = 3.149 Å), and is 6.7 Å thick, with its lowest 50% of atoms held. In rev-vdW-DF2's tests of this slab with Cl, CO and an adatom, a finer k-mesh than the energies' moved an energy of adsorption by up to 0.03 eV (1.5%), a wider cell (where the site was the same) by 0.02 eV (0.8%), and more held layers by 0.02 eV (0.9%), where the percentages are of those energies' mean size. ", "method": "Plane-wave PAW DFT in our DFT code. rev-vdW-DF2 made the structures and vibrations, from starts that learned potentials proposed, and r²SCAN+rVV10, optB88-vdW and RPBE are single points on those structures. optB88-vdW is close kin to rev-vdW-DF2, so their agreement shows little. RPBE has no dispersion, so it binds large fragments too weakly, to the slab and to each other. A star marks what is adsorbed. Energies are electronic, with no zero-point energy unless they say so. PET-MAD ran with D3 dispersion. The slab is Mo100, with its lowest 50 atoms held, in a cell of 1.75 nm² by 22.5 Å, with a dipole correction. Its k-mesh is 2×2 shifted for structures and 3×3 for energies, which are extrapolated from a Gaussian smearing of 0.2 eV. Each energy had a search for lower electronic states. rev-vdW-DF2's also tested for a magnet, and the other methods have spin only where it found one. In a bond or a structure the slab's atoms are marked (s) and the layer's (l), and z is from the slab's highest atom under the layer alone. Atoms count as bonded within 1.22 times the sum of their covalent radii plus 0.1 Å, and hollows of different stacking aren't told apart. Wavenumbers are with the slab held still, so by the reduced mass the stretch of a bond to one of its atoms is too low, by up to about half where that atom is much the lighter. The layer is held still too, so the stretch of a heavy atom's bond to one of its light atoms can be several times too low. The layer's copies are spectators, and whatever the equation names is added to them. Every structure has that same count, which stay whole on the slab but are arranged anew, and its energy is taken against the layer alone, as its own search arranged it, which needn't be the lowest way. What is added can squeeze the spectators into the rest of a small cell, which can cost more than on a wide face at this coverage. Only a metal atom that is added, bare or in a complex, may bond to spectators, and not if one of its ligands is their like. Any other bond to one counts as another species, and so as another step. Whether such a layer would form, or last at a process's temperature, isn't tested here.", "the_layer_alone_in_rev-vdW-DF2": {"copies_by_their_bonds": {"C to 1 Mo; C to 2 Mo (×4)": 3}}, "known_errors": ["Against 9 binding energies of H, O and small molecules on Ru, Rh and Ir, derived from measurements, the mean absolute error was 0.33 eV (29% of the mean size) in rev-vdW-DF2, 0.49 (43%) in r²SCAN+rVV10, 0.33 (29%) in optB88-vdW and 0.29 (25%) in RPBE. In rev-vdW-DF2, all of them were too strong. RPBE's error is mostly that of NH₃ and two alkanes, which it binds too weakly or not at all. In rev-vdW-DF2, 7 differences between them of over 0.2 eV (0.61 on average) were 25% off, and 100% had the right sign. So rev-vdW-DF2 missed our pass mark (0.2 eV and 25%, with differences under 50% off and 85% right in sign). Trends between faces are barely tested. No measured case had a halogen, a precursor or a large ligand, or was on Mo or a compound.", "That check is of clean faces. Among spectators only two values were checked, water's binding among O on Ru and CO's barrier to burning among O on Rh (with 0.44 of a layer, against the measured 0.5), and the mean absolute error was 0.18 eV (20% of the mean size) in rev-vdW-DF2, 0.33 (37%) in r²SCAN+rVV10, 0.18 (21%) in optB88-vdW and 0.27 (30%) in RPBE. These are too few for a pass.", "A lower arrangement may exist. A fragment that is no step's reactant has seldom had such a start.", "Of 161 random states and tops on covered faces, a search twice as long from another seed found one lower by over 0.1 eV for 29 (18%), by 1.12 eV at most, and only a higher one for 25. It found one for 1 of the 2 that had none.", "In 14 random cases with no spin in the narrower cells, VASP's r²SCAN+rVV10 gave the saddles' heights over their two ends within 0.008 eV of this program's on average (1.0% of their mean size), and 0.04 eV at worst."], "search": "The learned potential PET-MAD relaxed 73 starts, and then 32 changes to the lowest. Another learned potential relaxed the lowest again. DFT relaxed 4 of the proposed structures.", "reaction": "N2H4(g) → N2H4*", "its_energy_eV": {"covered": {"rev-vdW-DF2": -1.43, "r²SCAN+rVV10": -1.54, "optB88-vdW": -1.41, "RPBE": -0.49, "range": "1.05 eV, 86% of their mean size (0.13 eV without RPBE)", "signs": "agree"}, "clean": {"rev-vdW-DF2": -1.73, "r²SCAN+rVV10": -1.88, "optB88-vdW": -1.71, "RPBE": -0.91}}, "rise_from_the_clean_face_eV": {"rev-vdW-DF2": 0.3, "r²SCAN+rVV10": 0.34, "optB88-vdW": 0.3, "RPBE": 0.43, "range": "0.13 eV, 38% of their mean size (0.04 eV without RPBE)", "signs": "agree"}, "in_rev-vdW-DF2": {"bonded": "N to 1 Mo (×2)", "bonded_on_the_clean_face": "N to 1 Mo (×2)", "bonds_to_the_slab_Å": {"N1–Mo(s)": [2.28], "N4–Mo(s)": [2.29]}, "own_bonds_Å": {"N1–H2": 1.03, "N1–H3": 1.03, "N1–N4": 1.46, "N4–H5": 1.03, "N4–H6": 1.03}, "bader_charge_e": -0.03, "bader_charges_e": {"N1": -0.74, "H2": 0.36, "H3": 0.37, "N4": -0.74, "H5": 0.36, "H6": 0.36}, "work_function_eV": {"the_layer_alone": 3.71, "with_it": 3.25}, "wavenumbers_cm-1": "115 151 169 296 359 457 497 866 1015 1036 1144 1304 1513 1519 3189 3223 3303 3319", "to_the_nearest_spectators_Å": ["H5–H(l) 3.23", "H3–H(l) 3.68", "H3–H(l) 4.28"], "structure_Å": "N1 0.00 0.00 2.14; H2 -0.65 0.36 2.85; H3 0.95 0.35 2.34; N4 0.06 -1.46 2.14; H5 0.66 -1.81 2.90; H6 -0.90 -1.80 2.28; Mo(s) -0.43 0.58 -0.03; Mo(s) 0.58 -2.04 -0.02; H(l) 3.10 -3.89 2.52; H(l) 4.56 -0.32 2.40; H(l) 3.17 4.00 2.53"}, "notes": ["Some of the clean face's values are from a cell of another width."], "run_times": ["a search for a fragment's layers with the learned potential PET-MAD (190 atoms): 2,971 s on 16 vCPUs (AMD EPYC).", "anneals by molecular dynamics, and relaxations with a learned potential, and not DFT (130 atoms): 124 s on one shared H100.", "relaxations with a learned potential, and not DFT, 2 runs (130 to 136 atoms): 2 s each on one shared H100.", "rev-vdW-DF2 relaxation of a slab in our DFT code, 8 runs (130 to 136 atoms): 155 to 247 s each on 16 vCPUs (AMD EPYC).", "rev-vdW-DF2 single point on a slab in our DFT code, with a search for lower electronic states, 4 runs (130 to 136 atoms): 72 to 773 s each on 16 vCPUs (AMD EPYC, Intel Xeon).", "a search for a fragment's poses with the learned potential PET-MAD (106 atoms): 119 s on 16 vCPUs (AMD EPYC).", "a search for a fragment's poses among spectators with the learned potential PET-MAD (136 atoms): 357 s on 16 vCPUs (Intel Xeon).", "r²SCAN+rVV10 single point on a slab in our DFT code, with a search for lower electronic states, 2 runs (130 to 136 atoms): 292 to 358 s each on 16 vCPUs (AMD EPYC, Intel Xeon).", "optB88-vdW single point on a slab in our DFT code, with a search for lower electronic states, 2 runs (130 to 136 atoms): 148 to 196 s each on 16 vCPUs (AMD EPYC, Intel Xeon).", "RPBE single point on a slab in our DFT code, with a search for lower electronic states, 2 runs (130 to 136 atoms): 66 to 107 s each on 16 vCPUs (AMD EPYC).", "rev-vdW-DF2 force constants of an adsorbate by finite differences in our DFT code (136 atoms): 1,812 s on 16 vCPUs (Intel Xeon)."]}